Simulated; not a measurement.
{"formula": "Sc6C2O", "space_group": "Pnnm", "property": "electric field gradients and quadrupole couplings", "method": {"name": "r²SCAN", "program": "dft", "known_error": "In our tests on 74 crystals, none a known magnet or with a U, 83 quadrupole couplings lay typically 10% from the measured ones, but small ones can be far off, and in four salts with nearly degenerate d orbitals Fe's Mössbauer splittings were mostly 1.6 to 3 times too large."}, "notes": ["The gradients are for atoms at rest. Vzz is the tensor's principal value of largest size. A coupling is the size of eQVzz/h, for the isotope's tabulated quadrupole moment Q (Stone, IAEA, INDC(NDS)-0833, 2021). A site's number counts its element's sites in the structure's order.", "The gradients are those of the magnetic state, whose order, uneven filling of the orbitals or slight distortion can give a site a gradient or an asymmetry that the structure's symmetry forbids. Where it makes a site's atoms differ, the largest is given. An NQR line leaves out the hyperfine field of that order, which would split it."], "caution": "Some of these results are doubtful; see the notes after them.", "structure": {"cell": {"a": 5.407, "b": 5.612, "c": 9.73}, "sites": [["Sc", "4g", 0.227, 0.1622, 0], ["Sc", "8h", 0.2452, 0.6666, 0.1644], ["C", "4e", 0, 0, 0.1744], ["O", "2c", 0, 0.5, 0]], "relaxed_in": "r²SCAN", "starting_structure": "a calculated one from the Alexandria database"}, "values": {"sites": {"Sc1": {"Vzz_1e21_V_per_m2": 3.04, "asymmetry": 0.26, "Vzz_axis": "towards a neighbouring O", "isotope": "45Sc", "quadrupole_coupling_size_MHz": 16.1, "highest_NQR_line_MHz": 3.44}, "Sc2": {"Vzz_1e21_V_per_m2": -6.07, "asymmetry": 0.36, "Vzz_axis": "at 64° to its shortest bond (to O)", "isotope": "45Sc", "quadrupole_coupling_size_MHz": 32.3, "highest_NQR_line_MHz": 6.83}, "C": {"Vzz_1e21_V_per_m2": 0.2, "asymmetry": 0.1}, "O": {"Vzz_1e21_V_per_m2": -0.89, "asymmetry": 0.08, "isotope": "17O", "quadrupole_coupling_size_MHz": 0.552, "highest_NQR_line_MHz": 0.165}}}, "ground_state": {"method": "r²SCAN", "program": "dft", "energy_above_hull_meV_per_atom": 87, "magnetic_order": "ferromagnetic", "kind_of_order_is_decided_in_this_method": false}, "notes_on_the_results": {"notes": ["At C and O, a coarser mesh of k-points may change the gradient by up to a quarter, or by 0.04 × 10²¹ V/m² where it is small.", "The remaining notes are on the crystal's structure and ground state.", "Another structure of this formula, one from Alexandria in space group C2/m, lies 57 meV per atom below the crystal.", "The magnetic order is undecided, since the lowest states are too close to rank with confidence. DFT often gives a metal weak moments that the real one lacks, so this one's may not be real."]}, "run_times": {"this_property": ["r²SCAN single point with electric field gradients, 2 runs (18 atoms, spin-polarised): 38 s (300 k-points) and 46 s (630 k-points) on 16 vCPUs."]}}